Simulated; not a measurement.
{"formula": "KNp2Cl8", "space_group": "P-1", "property": "orbital make-up of the electronic states", "method": {"name": "r²SCAN+U (U = 1 eV on Np), with Löwdin's projections of the states", "program": "dft", "known_error": "We haven't tested it with a U on an f shell, and without a U another choice of orbitals often changes a share by 10 to 60% of itself, and typically moves a centre by 0.1 eV, or by 0.3 for an early metal's d and 0.7 for a metal's p."}, "notes": ["The DFT code projects the states on free atoms' orbitals, made orthogonal by Löwdin's method, and our own script averages over energy, so counts and shares are approximate.", "A shell's centre is the mean energy of the middle 80% of its filled states, over all its element's atoms, and its marks are the means around their 10% and 90% points. Its count includes its share of the bonds, so a formally empty shell has one too.", "Energies are from the Fermi level, and states are counted down to −12 eV, or −17 for K 3p, Np 6d and Cl 3p. A shell may have gaps between its marks, so its centre is a mean and needn't be a level. Weight in a distant band can pull a mark far out, and the centre too.", "The U lowers the filled states of the shell that it acts on and raises the empty ones, so these figures depend on its size.", "In reality the 5f states of Np are much changed by spin–orbit coupling and by correlation, which are left out, so their figures are only a rough guide.", "Densities of states are of both spins, and are converged to about 5%, except beside narrow peaks and in dips. Those at the Fermi level are averaged over about 0.1 eV, so beside a steep edge they take in its tail.", "The empty d shell of K isn't projected on, though those of Ca, Sr and Ba are. So the other atoms' figures take in part of that weight, and can read up to about a fifth higher than they would beside one of those three.", "The rest of the states lies in shells that aren't named, such as most elements' outer s, or in no orbital, as between the atoms. Most metals' empty p shells aren't projected on, so their neighbours' counts and shares take in part of that weight.", "The d shell of Np is wide enough to take in part of the neighbours' states, so its weight in the filled states and at the Fermi level can be too high.", "The remaining notes are on the crystal's structure and ground state.", "The ground state's moments on neptunium are the spins alone, without the orbital moments that spin–orbit coupling brings. The real moments on neptunium, and their order, may be quite different, or they may vanish.", "r²SCAN+U can choose the wrong magnetic order, or give one to a crystal that really has none."], "caution": "The crystal's structure or ground state is in some doubt; see the notes after the results.", "values": {"filled_shells": {"K 3p": {"electrons_per_atom": 6.0, "centre_eV": -12.68, "lower_mark_eV": -12.7, "upper_mark_eV": -12.6}, "Np 6d": {"electrons_per_atom": 1.9, "centre_eV": null, "lower_mark_eV": null, "upper_mark_eV": -2.3}, "Np 5f": {"electrons_per_atom": 3.9, "centre_eV": -1.27, "lower_mark_eV": -2.8, "upper_mark_eV": -0.4}, "Cl 3p": {"electrons_per_atom": 5.4, "centre_eV": -2.74, "lower_mark_eV": -4.1, "upper_mark_eV": -1.5}}, "states_at_the_fermi_level_per_eV_per_atom": 0.42, "mean_states_per_eV_per_atom_in_ranges_from_the_fermi_level": {"−1.5 to 0 eV": 0.62, "−0.3 to 0 eV": 0.3, "0 to 0.3 eV": 0.31, "0 to 1.5 eV": 0.061}, "shares_at_the_fermi_level_percent": {"Np 5f": 90, "Cl 3p": 8, "Np 6d": 1, "the rest": 1}, "states_at_the_fermi_level_per_eV_per_atom_of_its_element": {"Np 6d": 0.024, "Np 5f": 2.1, "Cl 3p": 0.048}}, "structure": {"cell": {"a": 5.465, "b": 7.281, "c": 7.881, "alpha": 111.86, "beta": 93.87, "gamma": 97.01}, "sites": [["K", "1a", 0, 0, 0], ["Np", "2i", 0.4895, 0.6731, 0.3152], ["Cl", "2i", 0.0092, 0.7065, 0.224], ["Cl", "2i", 0.2214, 0.3808, 0.4107], ["Cl", "2i", 0.3585, 0.9344, 0.646], ["Cl", "2i", 0.4696, 0.6964, 0.9542]], "relaxed_in": "r²SCAN+U (U = 1 eV on Np)", "starting_structure": "a calculated one from the Alexandria database"}, "ground_state": {"method": "r²SCAN+U", "program": "dft", "energy_above_hull_meV_per_atom": 27, "magnetic_order": "ferromagnetic", "kind_of_order_is_decided_in_this_method": false}, "notes_on_the_results": {"notes": ["Part of Np 6d lies far down, among the s bands, which pull its lower mark down to −14.9 eV, and can pull its centre too, which comes out at −5.58 eV, so neither is given as a value.", "Within 1.5 eV of the Fermi level the density of states, per eV and atom and averaged over about 0.1 eV, is highest (1.39) at the lower end of that range. Within 1.5 eV of the Fermi level it is lowest (0.000) at +0.95 eV.", "The remaining notes are on the crystal's structure and ground state.", "The crystal's relaxation began in space group C2/m with 11 atoms in the primitive cell, and didn't keep that symmetry.", "The magnetic order is undecided, since the lowest states are too close to rank with confidence.", "The electrons with a U may settle in several states, and this is the lowest that a search found in this cell. An order of f orbitals can distort a crystal far more here than it really does.", "The ground state's Fermi level lies about 0.2 eV above a gap of about 0.6 eV, with 1 electron between them for every 11 atoms, and about 0.2 eV below a gap of about 1.5 eV, with 1 hole between them for every 11 atoms.", "The crystal comes out as a metal with its U, which suits insulators: a U favours moments, and an order of charges or orbitals that would open a gap can be missed."]}, "run_times": {"this_property": ["r²SCAN+U single point with density of states (11 atoms, 210 k-points, 1,080-point k-mesh for the density of states, spin-polarised): 4.5 min on 16 vCPUs (Intel Xeon)."]}}